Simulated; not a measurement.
{"formula": "Nb8Al", "space_group": "Fmmm", "property": "electric field gradients and quadrupole couplings", "method": {"name": "r²SCAN", "program": "dft", "known_error": "In our tests on 74 crystals, 83 quadrupole couplings of various elements lay typically 10% from the measured ones, and within 25% four times in five, though small ones can be far off."}, "notes": ["The gradients are for atoms at rest. Vzz is the tensor's principal value of largest size. A coupling is the size of eQVzz/h, for the isotope's tabulated quadrupole moment Q (Stone, IAEA, INDC(NDS)-0833, 2021). A site's number counts its element's sites in the structure's order."], "caution": "Some of these results are doubtful; see the notes after them.", "values": {"sites": {"Nb1": {"Vzz_1e21_V_per_m2": -2.0, "asymmetry": 0.35, "isotope": "93Nb", "quadrupole_coupling_size_MHz": 15.5, "highest_NQR_line_MHz": 2.56}, "Nb2": {"Vzz_1e21_V_per_m2": 2.48, "asymmetry": 0.84, "isotope": "93Nb", "quadrupole_coupling_size_MHz": 19.2, "highest_NQR_line_MHz": 3.0}, "Nb3": {"Vzz_1e21_V_per_m2": -2.73, "asymmetry": 0.32, "isotope": "93Nb", "quadrupole_coupling_size_MHz": 21.1, "highest_NQR_line_MHz": 3.49}, "Al": {"Vzz_1e21_V_per_m2": 0.39, "asymmetry": 0.61, "Vzz_axis": "along a", "isotope": "27Al", "quadrupole_coupling_size_MHz": 1.4, "highest_NQR_line_MHz": 0.394}}}, "structure": {"cell": {"a": 4.615, "b": 9.841, "c": 14.116}, "sites": [["Nb", "8h", 0, 0.3277, 0], ["Nb", "8i", 0, 0, 0.339], ["Nb", "16m", 0, 0.1649, 0.1664], ["Al", "4a", 0, 0, 0]], "relaxed_in": "r²SCAN", "starting_structure": "a calculated one from the Alexandria database"}, "ground_state": {"method": "r²SCAN", "program": "dft", "energy_above_hull_meV_per_atom": 54, "magnetic_order": "none"}, "notes_on_the_results": {"notes": ["By Löwdin's projections, Al's p orbital along the axis of Vzz holds 0.78 electrons, and the two across it 0.81 each on average. These counts move charge from anions to cations, so they compare only between sites with like neighbours, and to about 0.03 electron. In our tests an imbalance of under 0.2 electron followed the gradient poorly.", "At Nb1, Nb2 and Nb3, a coarser mesh of k-points may change the gradient by up to a quarter, or by 0.04 × 10²¹ V/m² where it is small.", "Where the asymmetry is near 1, Vzz's sign and axis say little."]}, "run_times": {"this_property": ["r²SCAN single point with electric field gradients, 2 runs (9 atoms): 11 s (1,372 k-points) and 20 s (2,592 k-points) on 16 vCPUs (AMD EPYC).", "r²SCAN single point (9 atoms, 648 k-points): 30 s on 4 vCPUs (AMD EPYC).", "Together these used 10 vCPU-minutes."]}}